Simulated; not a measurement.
{"film": "amorphous In–Ga–Zn oxide (In:Ga:Zn = 1:2:1)", "defect": "one added H", "method": "Plane-wave PAW DFT in VASP 6.6.1, with the potentials In_d, Ga_d_GW, Zn, O and H, at 450 eV, in a periodic amorphous cell of about 72 metal atoms, made self-consistent at the one k-point (¼, ¼, ¼). Each run begins with a rough one in PBEsol, which in a charged cell gives a BRMIX warning, as it starts from neutral atoms. Every run is a single point at a structure that r²SCAN relaxed in our DFT code, in a cell that a learned potential had quenched. A defect's structure is a minimum from a search about one site. It needn't be the lowest there, nor its charge the stable one. The cell has one defect for about 100 O, and a uniform background cancels any charge. Its O are matched to the perfect film's by the least movement, which also names any vacant site, and a distance from the defect is from the nearest of that site and its H. r²SCAN and LAK are meta-GGAs, and HSE06 is a screened hybrid. A shift is a core electron's binding energy, as XPS sees it, less its element's mean in the perfect cell. An initial-state shift has no hole, and is that of the depth of r²SCAN's 1s level, for the metals too. A shift with the hole comes from the cost in total energy of taking an electron from one atom's O 1s, In 3d, Ga 2p or Zn 2p shell and out of the cell, while the valence electrons relax, without spin, and the atoms and the other core electrons are held. That cost less the 1s level's depth is set against its mean over eight O, or two atoms of that metal, drawn at random from the perfect cell, and the difference is added to the initial-state shift. A defect's cell is aligned with the perfect one on the levels of the half of the atoms that lie furthest from the defect. The atoms described are any hydroxyl's O, the nearest metal to any H on metal and, where electrons are trapped, the nearby metal or pair of metals whose spheres gain most s electrons in r²SCAN. Beside an H, those must also match the metals that hold the electrons in our DFT code. If that leaves no O or no metal, the most changed one is added, which is that within 4 Å whose 1s level the defect moves most, up or down. In, Ga and Zn count as bonded to O within 2.65, 2.35 and 2.5 Å, and to H within 2.45, 2.2 and 2.25, and H to O within 1.3.", "film's_making": "The film is modelled by 8 cubic, periodic and stoichiometric cells of 171 atoms, with no surface and no hydrogen of their own. A learned potential cooled each from a melt, at 10 K/ps from 1,900 to 700 K, at no pressure. r²SCAN relaxed the cells to zero pressure, though a cube keeps a shear stress of about 1 GPa, and aged them: it put a vacancy (neutral, and +2) or a proton at each O, or a hydride beside each metal atom, relaxed, undid that and relaxed again, and kept any form that was over 0.04 eV lower with no O–O or metal–metal bond. A wider search can still find lower ones. A sputtered or ALD film isn't made so, and its structure may differ.", "known_errors": "An initial-state shift can have the wrong sign beside a defect: in our first 450 or so defects, r²SCAN's hole added 0.4 to 1.0 eV at a hydroxyl, and took 0.3 to 1.0 eV from a metal with trapped electrons, 0.2 ± 0.1 from a hydride's metal and 0.1 ± 0.2 from an O beside a vacancy. Beside a charged defect that was alone, with no free carriers, the shifts would be roughly 0.2 eV higher for each positive charge and lower for each negative one, which can be 100% of them, and that isn't added. The few drawn atoms leave the zero of the shifts with a hole unsure by about 0.04 eV, or 8% of a shift of 0.5 eV. In five defects' cells, a cutoff of 600 eV or four k-points moved r²SCAN's shifts by at most 0.01 eV, or 2% of their mean size. Between gases, such shifts were within about 5% of those of PySCF with all electrons, though each metal had only two or three gases. No larger cell was tried, and no second code has repeated a film.", "lab_check": "Against hydroxyls' measured O 1s shifts in eight crystalline hydroxides and oxyhydroxides, r²SCAN's were 14% (0.16 eV) off on average, mostly too small, which passes our bar of 25%. LAK's and HSE06's were 12% off. In amorphous InGaZnO₄, ZnGa₂O₄ and ZnAl₂O₄, seven separations of O 1s from a metal's line, less the same in that metal's own oxide, were 92% (0.23 eV) off in r²SCAN, which misses that bar, though the sources themselves scatter by 0.1 to 0.3 eV. The shifts of metal–metal bonds in GaSe and InSe had the right sign and were 33% too small, but are too few for a test. No shift at a vacancy or a hydride was checked.", "series": "XPS shifts: added H atoms in amorphous In–Ga–Zn oxide (In:Ga:Zn = 1:2:1)", "cell": {"name": "cell 2, site 98", "atoms_with_no_defect": "In18 Ga36 Zn18 O99", "side_Å": 12.88, "film's_density_g/cm³": 5.66}, "charge": "−1", "hydrogen_is": "H on metal", "atoms_within_4_Å_of_the_defect_or_described_below,_by_their_numbers_in_this_cell,_xyz_in_Å": "H 171: 0.00 0.00 0.00; Zn 55: -1.56 0.42 0.05; In 0: 1.64 0.18 1.40; Ga 49: 1.49 0.26 -1.62; O 87: 2.16 -1.03 -0.39; O 100: 0.00 1.29 -2.18; O 94: -1.30 1.29 1.89; O 96: 0.41 -1.15 2.57; O 160: 2.35 1.61 -0.08; O 113: -2.58 -1.04 1.05; O 98: 0.73 -1.44 -2.54; O 146: -0.23 -3.15 0.79; O 82: -2.12 -1.10 -2.23; Ga 53: -1.43 -0.29 2.96; O 161: -3.07 1.37 -0.64; Ga 20: -0.85 -2.43 -2.46; Zn 69: -1.39 0.48 -3.24; Ga 28: -1.90 -2.70 1.43; O 149: 1.50 1.58 2.94; Zn 58: 0.09 2.74 2.45; Ga 30: 1.06 -3.03 2.08", "about_this_form": ["This form came from a search for H on metal, which usually isn't the lowest at this charge: in r²SCAN a hydroxyl beside a metal–metal bond is often lower.", "The film doesn't go back once this defect is undone, so its changes include a lasting rearrangement."], "atoms": [{"line": "O 1s of atom 98", "is": "the most changed O within 4 Å", "neighbours_(and_how_many_O_each_metal_has)": "Ga at 1.87 Å (4 O), Ga at 2.07 Å (5 O), Zn at 2.20 Å (5 O), In at 2.21 Å (5 O)", "from_the_defect_Å": 3.01, "in_the_perfect_film": "Ga at 1.83 Å (4 O), In at 2.06 Å (5 O), Zn at 2.19 Å (5 O)", "moved_from_there_Å": 0.31, "initial-state_shift_in_r²SCAN_eV": 0.16, "of_which_the_change_from_the_perfect_film_eV": 0.59, "shift_with_the_hole_eV": {"r²SCAN": 0.03, "LAK": 0.02, "HSE06": 0.05}}, {"line": "Zn 2p of atom 55", "is": "the nearest metal to an H on metal", "neighbours": "O at 1.92, 2.04 and 2.05 Å; H at 1.61 Å; nearest metal Ga at 3.00 Å", "from_the_defect_Å": 1.61, "in_the_perfect_film": "O at 1.97, 1.97, 2.02 and 2.04 Å; nearest metal Zn at 3.02 Å", "moved_from_there_Å": 0.21, "initial-state_shift_in_r²SCAN_eV": 0.28, "of_which_the_change_from_the_perfect_film_eV": 0.58, "shift_with_the_hole_eV": {"r²SCAN": -0.07, "LAK": -0.11, "HSE06": -0.1}}], "other_atoms_within_4_Å": {"columns": "the atom (and its neighbours), its distance from the defect in Å, its initial-state shift in r²SCAN, and the change in that from the perfect film, in eV", "rows": ["In 0 (5 O and 1 H, was 6 O) 2.17 0.01 0.16", "Ga 49 (5 O, was 4 O) 2.21 0.37 0.30", "O 87 (InGa2) 2.42 -0.18 -0.09", "O 100 (Ga2Zn, was GaZn2) 2.53 0.03 0.26", "O 94 (InGaZn2) 2.63 -0.13 -0.09", "O 96 (In2Ga2) 2.84 -0.17 0.20", "O 160 (In2GaZn) 2.85 -0.24 -0.19", "O 113 (Ga2Zn) 2.97 0.21 0.33", "O 146 (Ga3) 3.26 0.22 0.02", "O 82 (Ga2Zn) 3.27 0.48 0.41", "Ga 53 (5 O) 3.30 0.55 0.28", "O 161 (GaZn2) 3.42 0.00 0.19", "Ga 20 (4 O) 3.56 0.01 0.34", "Zn 69 (4 O) 3.56 0.31 0.06", "Ga 28 (4 O) 3.60 0.31 0.27", "O 149 (In2Zn) 3.66 -0.35 0.04", "Zn 58 (4 O) 3.67 -0.28 -0.13", "Ga 30 (5 O) 3.82 -0.05 0.21"]}, "initial-state_shifts_in_r²SCAN_of_the_cell's_99_O": {"mean_change_from_the_perfect_film_of_the_11_within_4_Å_eV": 0.15, "greatest_eV": {"here": 0.78, "at_the_same_sites_in_the_perfect_film": 0.82}, "number_over_+0.8_eV": {"here": 0, "at_the_same_sites_in_the_perfect_film": 1}}, "rough_addition_to_the_shifts_beside_the_defect_if_it_were_alone,_with_no_background_or_free_carriers,_as_a_point_charge_in_the_film's_calculated_static_permittivity_eV": -0.21, "mean_seconds_for_one_hole_on_16_vCPUs,_with_the_last_two_starting_from_r²SCAN's_orbitals": {"the start in PBEsol": 362, "r²SCAN": 452, "LAK": 462, "HSE06": 2950}, "run_times": ["r²SCAN ground state, with core levels and field gradients, in VASP, 2 runs (171 to 172 atoms): 745 to 1,169 s each on 16 vCPUs (AMD EPYC).", "single points with a core hole in r²SCAN, then LAK, then HSE06, in VASP, 2 runs (172 atoms): 3,669 to 4,789 s each on 16 vCPUs (AMD EPYC, Intel Xeon).", "LAK ground state, with core levels and field gradients, in VASP (172 atoms): 1,054 s on 16 vCPUs (AMD EPYC).", "HSE06 ground state, with core levels and field gradients, in VASP (172 atoms): 4,077 s on 16 vCPUs (AMD EPYC)."]}